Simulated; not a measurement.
{"material": "amorphous Hf₀.₈Mg₀.₂O₁.₁N₀.₄₇ on GaN", "family": "amorphous insulators on GaN and silicon carbide", "design": {"channel": "GaN", "host": "Hf", "guest": "Mg", "share": 0.2, "nitrogen": 0.3}, "what": "one cell of amorphous Hf₀.₈Mg₀.₂O₁.₁N₀.₄₇", "formula": "Hf32Mg8N18O45", "method": "Quenched from the melt with the learned potential PET-MAD, which also gave the vibrations, and relaxed with its cell in r²SCAN (our DFT code). The gap with vibrations is from one snapshot, so its difference from the gap at rest is noisy. A gap is at Γ. It passes over one filled level for every 20 anions, and up to as many empty ones that are spread over fewer than ten atoms. The optical permittivity is from r²SCAN in VASP.", "check_against_measurements": {"summary": "Barriers for holes were compared with 18 photoemission values from three groups, mostly of simple oxides on GaN. A change of insulator within one group's values was 0.63 eV off, against 1.03 eV for predicting no change, but among the metal oxides alone it was hardly better than predicting no change. Barriers for electrons failed the same check (1.6 eV off, no better than no change), and oxynitrides, the interface's own dipole and the other properties are unchecked.", "properties": {"barrier for holes": {"bar": "missed, with an error in a change of 0.63 eV, where 0.5 was allowed and predicting no change gives 1.03", "least_change_taken_as_resolved": "0.65 eV"}}, "failed": {"barrier for electrons": "an error in a change of 1.63 eV, against a bar of 0.50 and 1.60 for predicting no change"}}, "known_limit": "Against 12 measured cases on GaN and SiC, ten of this method's conduction edges were within about 0.8 eV, as often high as low. MgO's was about 3 eV too low, and that of an oxide of Al and Ti 1.5 eV too high. So a change in the barrier for electrons between insulators was no better than predicting none.", "caveats": ["By our own rule, a cell is partly crystallised if its cations' strongest Bragg peak is over half a perfect crystal's. Glassy ones have 0.15 to 0.4 of it, and some lie between.", "The hybrid's gaps of these glasses can miss those of real films by about 2 eV either way. Silica's is 9.9 eV against a measured 8.9 (Afanas'ev and Stesmans, 2000), and MgO's barriers on GaN are 2.3 eV for holes and 0.1 for electrons, against a measured 1.2 and 2.8 (Supardan and colleagues, 2019)."], "quench_ps": 13.8, "partly_crystallised": false, "density_g_cm3": 8.428, "optical_permittivity_zz": 4.887, "gap_ev": {"r2scan": 3.381, "hse06": 4.201, "dielectric_dependent_pbe0": 4.577, "dielectric_dependent_pbe0_with_vibrations": 4.205}, "cations": {"Hf": {"anions_around": 5.75, "median_bond_angstrom": 2.108}, "Mg": {"anions_around": 4.75, "median_bond_angstrom": 2.068}}, "largest_force_left_ev_angstrom": 0.046, "structure_from_learned_potential": {"lattice_angstrom": [[11.067, 0.0, 0.0], [0.0, 11.067, 0.0], [0.0, 0.0, 11.067]], "sites_fractional": [["Hf", 0.1975, 0.1427, 0.45], ["Hf", 0.9988, 0.8299, 0.0672], ["N", 0.0209, 0.4648, 0.5442], ["Mg", 0.2219, 0.0539, 0.0521], ["O", 0.9735, 0.5085, 0.3137], ["O", 0.5608, 0.9934, 0.9602], ["O", 0.5094, 0.3515, 0.8834], ["Hf", 0.0372, 0.5655, 0.8784], ["O", 0.8924, 0.6734, 0.117], ["N", 0.8671, 0.8276, 0.3362], ["Hf", 0.6451, 0.2131, 0.366], ["O", 0.8121, 0.1148, 0.3113], ["Mg", 0.4131, 0.3865, 0.4506], ["O", 0.1692, 0.4419, 0.1955], ["Hf", 0.2856, 0.7737, 0.1006], ["Hf", 0.9888, 0.1398, 0.2334], ["Hf", 0.5082, 0.8559, 0.8613], ["Mg", 0.9823, 0.8883, 0.6605], ["O", 0.1427, 0.636, 0.7449], ["N", 0.9342, 0.2197, 0.0758], ["Hf", 0.1299, 0.4276, 0.3854], ["O", 0.0195, 0.0095, 0.1046], ["Hf", 0.0586, 0.834, 0.3697], ["O", 0.6806, 0.2026, 0.0056], ["N", 0.7113, 0.3864, 0.3184], ["Hf", 0.0027, 0.3402, 0.6814], ["O", 0.7879, 0.5464, 0.5048], ["O", 0.225, 0.8036, 0.4486], ["N", 0.1076, 0.7573, 0.2102], ["N", 0.5406, 0.1499, 0.2369], ["O", 0.6387, 0.7206, 0.8778], ["Hf", 0.1935, 0.7851, 0.8422], ["O", 0.8355, 0.7678, 0.6914], ["Hf", 0.7611, 0.775, 0.1975], ["O", 0.5431, 0.276, 0.5115], ["Hf", 0.5703, 0.5331, 0.8969], ["Hf", 0.5052, 0.0999, 0.6095], ["Mg", 0.174, 0.6571, 0.5732], ["O", 0.653, 0.629, 0.2403], ["O", 0.1683, 0.8904, 0.9973], ["N", 0.3217, 0.0722, 0.5645], ["Hf", 0.3381, 0.8848, 0.5892], ["Hf", 0.868, 0.3915, 0.4299], ["N", 0.4891, 0.5569, 0.457], ["O", 0.36, 0.4086, 0.6327], ["O", 0.1301, 0.3931, 0.8221], ["Hf", 0.3697, 0.681, 0.3904], ["O", 0.7031, 0.4628, 0.0143], ["O", 0.3495, 0.6487, 0.2166], ["O", 0.3501, 0.7002, 0.6159], ["O", 0.6167, 0.5028, 0.7124], ["O", 0.0181, 0.7447, 0.536], ["Hf", 0.1933, 0.0976, 0.7323], ["O", 0.1628, 0.6328, 0.0092], ["Hf", 0.3275, 0.3745, 0.8173], ["Hf", 0.9048, 0.6188, 0.6129], ["O", 0.3763, 0.9064, 0.1716], ["O", 0.0056, 0.0434, 0.7564], ["O", 0.3619, 0.1883, 0.7884], ["Hf", 0.4565, 0.5573, 0.6395], ["O", 0.2854, 0.3745, 0.9993], ["N", 0.6097, 0.0446, 0.466], ["Hf", 0.8268, 0.3271, 0.9793], ["N", 0.3605, 0.7799, 0.925], ["O", 0.0143, 0.2734, 0.3611], ["O", 0.4906, 0.5475, 0.0554], ["N", 0.9849, 0.7634, 0.8894], ["O", 0.8637, 0.9966, 0.565], ["Hf", 0.7735, 0.9695, 0.4128], ["Hf", 0.6089, 0.4672, 0.1732], ["Hf", 0.4794, 0.9769, 0.3058], ["Mg", 0.6798, 0.0316, 0.0948], ["O", 0.4015, 0.5452, 0.8215], ["N", 0.8891, 0.2414, 0.8276], ["O", 0.2359, 0.5612, 0.4358], ["O", 0.4458, 0.3894, 0.2312], ["N", 0.9809, 0.4525, 0.0189], ["N", 0.1176, 0.2107, 0.6103], ["O", 0.3258, 0.0848, 0.3204], ["O", 0.3831, 0.1507, 0.0394], ["N", 0.4859, 0.9332, 0.6972], ["Hf", 0.521, 0.1718, 0.9168], ["Hf", 0.805, 0.816, 0.8682], ["Hf", 0.8162, 0.1244, 0.6923], ["Mg", 0.6552, 0.564, 0.4039], ["N", 0.192, 0.9067, 0.7075], ["O", 0.0751, 0.0199, 0.3669], ["O", 0.2697, 0.3019, 0.3879], ["O", 0.6323, 0.1727, 0.7308], ["N", 0.8289, 0.2812, 0.5796], ["O", 0.8017, 0.9929, 0.8306], ["Hf", 0.1153, 0.3173, 0.029], ["Hf", 0.3698, 0.2221, 0.2064], ["N", 0.8124, 0.8878, 0.051], ["O", 0.1697, 0.1938, 0.1653], ["Hf", 0.0392, 0.574, 0.1603], ["Mg", 0.6583, 0.343, 0.6442], ["Hf", 0.953, 0.0845, 0.9296], ["Mg", 0.3328, 0.4954, 0.1225], ["O", 0.908, 0.5105, 0.7615], ["O", 0.4517, 0.8426, 0.4278], ["O", 0.6459, 0.9157, 0.2436], ["O", 0.1344, 0.1509, 0.9199]]}, "structure_after_r2scan": {"lattice_angstrom": [[10.944, -0.149, 0.062], [-0.149, 11.193, -0.1], [0.062, -0.1, 11.066]], "sites_fractional": [["Hf", 0.1958, 0.1445, 0.4495], ["Hf", 0.9977, 0.8328, 0.0717], ["N", 0.0262, 0.4627, 0.5443], ["Mg", 0.2129, 0.0574, 0.0501], ["O", 0.9763, 0.5076, 0.3152], ["O", 0.5555, 0.995, 0.9585], ["O", 0.5128, 0.3508, 0.8805], ["Hf", 0.0384, 0.5585, 0.8799], ["O", 0.8893, 0.6746, 0.121], ["N", 0.8695, 0.8373, 0.3268], ["Hf", 0.6465, 0.2151, 0.3671], ["O", 0.8126, 0.12, 0.3161], ["Mg", 0.4158, 0.3887, 0.4546], ["O", 0.1683, 0.4439, 0.1921], ["Hf", 0.2882, 0.7712, 0.0974], ["Hf", 0.9876, 0.1398, 0.2326], ["Hf", 0.5084, 0.8575, 0.8564], ["Mg", 0.9791, 0.8879, 0.6541], ["O", 0.1197, 0.642, 0.7336], ["N", 0.9313, 0.218, 0.078], ["Hf", 0.1348, 0.4269, 0.3805], ["O", 0.0235, 0.0137, 0.1011], ["Hf", 0.0605, 0.8354, 0.3692], ["O", 0.6768, 0.2036, 0.0069], ["N", 0.7131, 0.3881, 0.319], ["Hf", 0.0034, 0.3384, 0.6795], ["O", 0.7937, 0.5435, 0.5119], ["O", 0.2284, 0.7991, 0.4459], ["N", 0.1092, 0.7575, 0.2086], ["N", 0.5427, 0.1477, 0.2368], ["O", 0.636, 0.7212, 0.8759], ["Hf", 0.1864, 0.7863, 0.8398], ["O", 0.8426, 0.7638, 0.6952], ["Hf", 0.7559, 0.7793, 0.1961], ["O", 0.5427, 0.278, 0.5138], ["Hf", 0.5752, 0.5316, 0.8974], ["Hf", 0.4998, 0.1051, 0.6112], ["Mg", 0.1733, 0.6578, 0.5654], ["O", 0.6546, 0.6289, 0.2452], ["O", 0.172, 0.8884, 0.9997], ["N", 0.3163, 0.0686, 0.5629], ["Hf", 0.3367, 0.8836, 0.589], ["Hf", 0.8709, 0.3915, 0.4318], ["N", 0.4924, 0.5607, 0.4598], ["O", 0.3594, 0.4124, 0.6326], ["O", 0.1324, 0.3988, 0.8204], ["Hf", 0.3767, 0.6808, 0.3863], ["O", 0.7065, 0.4612, 0.0133], ["O", 0.3498, 0.648, 0.2134], ["O", 0.3484, 0.7022, 0.6238], ["O", 0.6172, 0.5053, 0.7113], ["O", 0.0147, 0.7429, 0.5268], ["Hf", 0.1904, 0.0952, 0.731], ["O", 0.1641, 0.6288, 0.006], ["Hf", 0.3302, 0.3732, 0.8161], ["Hf", 0.9141, 0.6143, 0.6212], ["O", 0.3855, 0.8971, 0.1755], ["O", 0.0036, 0.0383, 0.7578], ["O", 0.363, 0.1885, 0.7837], ["Hf", 0.4566, 0.5625, 0.6424], ["O", 0.2884, 0.3717, 0.9979], ["N", 0.6083, 0.0503, 0.4674], ["Hf", 0.8276, 0.3247, 0.9797], ["N", 0.3582, 0.78, 0.9177], ["O", 0.0168, 0.2734, 0.362], ["O", 0.4963, 0.5472, 0.0571], ["N", 0.9834, 0.7607, 0.8986], ["O", 0.8607, 0.994, 0.5643], ["Hf", 0.7712, 0.9733, 0.4107], ["Hf", 0.6129, 0.4682, 0.1737], ["Hf", 0.4762, 0.978, 0.3111], ["Mg", 0.6709, 0.0345, 0.0962], ["O", 0.4029, 0.5426, 0.826], ["N", 0.8889, 0.2361, 0.8283], ["O", 0.2419, 0.5605, 0.433], ["O", 0.4479, 0.3878, 0.2279], ["N", 0.9805, 0.4493, 0.0221], ["N", 0.1164, 0.2082, 0.6131], ["O", 0.3233, 0.0836, 0.3174], ["O", 0.3808, 0.1491, 0.0384], ["N", 0.484, 0.9399, 0.6966], ["Hf", 0.5202, 0.171, 0.9135], ["Hf", 0.8042, 0.8158, 0.8689], ["Hf", 0.8121, 0.1223, 0.6924], ["Mg", 0.6633, 0.5624, 0.4072], ["N", 0.1854, 0.904, 0.7054], ["O", 0.0752, 0.0203, 0.3668], ["O", 0.2726, 0.3019, 0.3869], ["O", 0.6305, 0.1744, 0.7333], ["N", 0.8294, 0.2793, 0.5802], ["O", 0.7951, 0.9898, 0.8285], ["Hf", 0.1164, 0.3193, 0.0349], ["Hf", 0.3722, 0.2198, 0.206], ["N", 0.8113, 0.8917, 0.0505], ["O", 0.1693, 0.1974, 0.1675], ["Hf", 0.0351, 0.5762, 0.1614], ["Mg", 0.6604, 0.345, 0.6474], ["Hf", 0.9493, 0.0836, 0.9297], ["Mg", 0.3364, 0.4936, 0.1223], ["O", 0.9041, 0.5016, 0.7658], ["O", 0.4569, 0.8425, 0.4311], ["O", 0.6451, 0.918, 0.2481], ["O", 0.133, 0.1522, 0.9186]]}, "run_times": ["r²SCAN and HSE06 on the channel's crystal in our DFT code (4 atoms): 11 s on 16 vCPUs (Intel Xeon).", "melt, quench and vibrations of the glass with PET-MAD, 6 runs (103 atoms): 2,665 to 5,043 s each on 4 vCPUs (AMD EPYC).", "r²SCAN relaxation of the glass in our DFT code, 6 runs (103 atoms): 160 to 564 s each on 16 vCPUs (AMD EPYC, Intel Xeon).", "levels of the glass in our DFT code, once with HSE06 and twice with dielectric-dependent PBE0, 6 runs (103 atoms): 505 to 885 s each on 16 vCPUs (AMD EPYC, Intel Xeon).", "melt and quench of the insulator on the channel with PET-MAD, 10 runs (291 atoms): 1,194 to 2,089 s each on 16 vCPUs (AMD EPYC).", "r²SCAN relaxation of the stack in our DFT code, 10 runs (381 atoms): 440 to 851 s each on 16 vCPUs (AMD EPYC, Intel Xeon)."]}